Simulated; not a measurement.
{"formula": "NaCmPo2", "space_group": "R-3m", "property": "relaxed structure and formation energy", "method": {"name": "r²SCAN+rVV10", "program": "dft", "known_error": "On compounds of Pa to Cm in our tests, with or without rVV10, it missed over 50 measured formation enthalpies by 0.07 to 0.08 eV per atom and 147 volumes by 2.2% on average."}, "notes": ["DFT took every step of the relaxation. No distortion of lower symmetry was looked for, except any that an order of spins or orbitals brings, so the crystal may be unstable against one.", "The values with spin–orbit coupling rest on a further run, with no atom moved and the spins started along c. All the others leave it out. With Pa to Cm we haven't tested the coupling's effect on the formation energy against measurement, and it can differ much between functionals and between programs.", "The hull is built from a list of measured and predicted phases of these elements, in the same method. Most of those were relaxed by a learned potential and then loosely by DFT, which in a few left the potential's cell as it was.", "In our tests the cohesive energies of Th to Cm missed by up to 1 eV per atom.", "Without spin–orbit coupling, which lowers free atoms of Tl, Pb, Bi and Po, the cohesive energy is too high.", "The density takes Po's mass number as 209.", "The density takes Cm's mass number as 247.", "Nearly all the compounds of Cm and Po from which the hull is built are copies of like elements' compounds, so a missing competing phase is likelier than usual.", "Its gap is called direct or indirect in the zone of the magnetic cell, which is twice as large as the crystal's primitive cell and folds its bands.", "Its two gaps alone don't show whether spin–orbit coupling has inverted the bands.", "Without spin–orbit coupling, the gap in r²SCAN+rVV10 of a compound of Pb, Bi or Po can be far wider than the real one, as it is in PbTe and Bi₂Te₃.", "With spin–orbit coupling a gap in r²SCAN+rVV10 is usually too narrow, unless the bands are inverted, so it needn't be nearer the real one than the gap without.", "r²SCAN+rVV10 can choose the wrong magnetic order, or give one to a crystal that really has none."], "caution": "Some of these results are doubtful; see the notes after them.", "values": {"formation_energy_eV_per_atom": -1.203, "energy_above_hull_meV_per_atom": 0, "cohesive_energy_eV_per_atom": 3.74, "band_gap_eV": 1.4, "gap_is_direct": true, "least_direct_gap_eV": 1.4, "density_g_per_cm3": 8.3, "volume_Å3_per_atom": 34.41, "magnetic_order": "antiferromagnetic", "kind_of_order_is_decided_in_this_method": true, "net_moment_μB_per_formula_unit": 0.0, "formation_energy_with_spin_orbit_eV_per_atom": -1.097, "band_gap_with_spin_orbit_eV": 0.74, "dimensions_of_bonding": 3, "is_polar": false, "nearest_neighbours_Å": {"Cm–Po": 3.22, "Na–Po": 3.29}, "neighbours": {"Na": "6 Po at 3.29 Å [octahedron]", "Cm": "6 Po at 3.22 Å [octahedron]", "Po": "3 Cm at 3.22 Å and 3 Na at 3.29 Å"}, "lowest_mixture_of_other_formulas": [{"formula": "Cm2Po3", "space_group": "Pnma", "share_of_atoms": 0.625, "formation_energy_eV_per_atom": -1.22, "structure_is_by_analogy": true}, {"formula": "Na2Po", "space_group": "Fm-3m", "share_of_atoms": 0.375, "formation_energy_eV_per_atom": -0.943, "structure_is_by_analogy": true}], "energy_above_that_mixture_meV_per_atom": -87}, "structure": {"cell": {"a": 4.569, "c": 22.848}, "sites": [["Na", "3a", 0, 0, 0], ["Cm", "3b", 0, 0, 0.5], ["Po", "6c", 0, 0, 0.2474]], "relaxed_in": "r²SCAN+rVV10", "before_relaxation": {"source": "a guess, made by putting other elements into another crystal's structure, with its cell estimated from like compounds, by learned potentials and a fit to DFT's volumes", "space_group": "R-3m", "cell": {"a": 4.546, "c": 23.085}, "sites": [["Na", "3a", 0, 0, 0], ["Cm", "3b", 0, 0, 0.5], ["Po", "6c", 0, 0, 0.2451]]}}, "notes_on_the_results": {"notes": ["The formation energy is relative to bcc Na, antiferromagnetic distorted double hcp Cm and simple cubic Po.", "Another structure of this formula, one built by analogy with a form of NaPrTe₂, in space group Fd-3m, lies 1 meV per atom above the crystal, which counts as a tie, and has nearly the same volume.", "The relaxed crystal is itself among the listed phases, one built by analogy with a form of NaSmTe₂.", "Polonium and curium have no stable isotopes, so this crystal is radioactive."]}, "run_times": {"relaxation_and_ground_state": ["r²SCAN+rVV10 single point, 7 runs (spin-polarised): from 11 s (4 atoms, 64 k-points) to 18 s (8 atoms, 64 k-points, light settings) on 4 vCPUs (AMD EPYC), summing to 1.7 min.", "r²SCAN+rVV10 single point (8 atoms, 128 k-points, spin-polarised): 13 s on 16 vCPUs (AMD EPYC).", "r²SCAN+rVV10 relaxation (4 atoms, 196 k-points, spin-polarised, 8 steps): 99 s on 4 vCPUs (AMD EPYC).", "r²SCAN+rVV10 single point with band energies, 2 runs (8 atoms, 128 k-points, spin-polarised): 23 s (bands at 5 k-points) and 41 s (bands at 96 k-points) on 16 vCPUs (Intel Xeon).", "r²SCAN+rVV10 single point with band energies (8 atoms, 32 k-points, bands at 12 k-points, spin-polarised): 30 s on 4 vCPUs (AMD EPYC).", "r²SCAN+rVV10+SOC single point with band energies, 2 runs (8 atoms, 32 k-points): 1.8 min (bands at 12 k-points) and 6.2 min (with a search for the band edges over many further k-points) on 16 vCPUs (Intel Xeon).", "Together these used 2.7 vCPU-hours."]}}